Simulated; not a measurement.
{"formula": "Fe3Ge2", "space_group": "R-3m", "property": "phonon spectrum", "method": {"name": "harmonic phonons by finite displacements in r²SCAN", "program": "The DFT code for the forces and phonopy 4.13 for the interpolation, with our own scripts for the force constants and sums", "known_error": "In our tests on crystals that r²SCAN makes magnetic metals, the highest optical frequency at Γ, without any longitudinal shift, was typically 4% from the measured one and at worst 19% (12 crystals), but it gave a stable ferromagnet (hcp Co) a large imaginary mode in two programs."}, "notes": ["The force constants are from frozen waves at 4 distinct wavevectors, on a superlattice that is at least 10 Å across. One 10.5 Å across wasn't run, since it might have passed our limits on one calculation's memory, time or number of runs.", "The electrons are smeared by 0.15 eV, which weakens any anomaly that comes from the Fermi surface.", "The sums over the modes are given whether or not the crystal survives to each temperature, and leave out anharmonicity, thermal expansion, the electrons' part and the spins' part.", "The k-points can move a metal's low modes far: in our tests a denser mesh raised one by half in one metal, and made a large imaginary one real in another.", "An instability that the Fermi surface causes between the calculated wavevectors could be missed, as could a weak one to a uniform strain.", "The Debye temperature is that of a Debye spectrum with the same mean frequency, and can lie far from the usual one, which rests on the sound waves.", "The dispersion's lines are in the reciprocal axes of the conventional cell, and run from Γ up to the wave that doubles the primitive cell. A point with * is interpolated, which is least sure for the lowest branches, and can make a real mode imaginary.", "Wavevectors q are in the reciprocal axes of the conventional cell.", "The remaining notes are on the crystal's structure and ground state.", "r²SCAN puts the magnetic metals Cr, Fe and Co too low in energy beside many of their compounds, so one that has been made can seem unstable, most of all where that element is among its competing phases.", "r²SCAN can give a metal moments that are too large, or that the real one lacks, and can choose the wrong order."], "structure": {"cell": {"a": 5.009, "c": 19.053}, "sites": [["Fe", "18h", 0.1649, 0.8351, 0.4398], ["Ge", "6c", 0, 0, 0.1153], ["Ge", "6c", 0, 0, 0.3325]], "relaxed_in": "r²SCAN", "starting_structure": "a guess, made by putting other elements into another crystal's structure, and relaxing or resizing it with learned potentials"}, "values": {"has_imaginary_modes": false, "highest_frequency_cm-1": 316, "optical_frequencies_at_gamma_cm-1": [92, 92, 128, 128, 139, 150, 150, 169, 181, 181, 185, 185, 207, 218, 223, 229, 229, 230, 230, 245, 276, 298, 301, 301, 306, 306, 316], "frequencies_at_zone_boundary_cm-1": {"q = (0, 0, 3/2)": [58, 58, 66, 66, 119, 126, 133, 133, 145, 145, 162, 185, 185, 189, 189, 195, 195, 203, 218, 218, 228, 250, 250, 284, 300, 300, 305, 308, 308, 311], "q = (0, 1/2, 1)": [77, 94, 116, 127, 130, 133, 137, 142, 156, 157, 164, 166, 193, 197, 199, 204, 216, 218, 225, 235, 238, 239, 240, 242, 258, 279, 284, 286, 289, 299], "q = (1/2, 0, 1/2)": [91, 97, 106, 123, 127, 131, 137, 144, 152, 156, 162, 172, 187, 196, 206, 209, 211, 226, 228, 230, 230, 243, 244, 254, 261, 272, 284, 284, 290, 299]}, "dispersion_cm-1": {"(ζ, 0, 0)": {"ζ = 0": [0, 0, 0, 92, 92, 128, 128, 139, 150, 150, 169, 181, 181, 185, 185, 207, 218, 223, 229, 229, 230, 230, 245, 276, 298, 301, 301, 306, 306, 316], "ζ = 3/4*": [80, 81, 95, 109, 124, 129, 132, 136, 141, 147, 164, 178, 179, 187, 199, 201, 204, 214, 215, 223, 231, 248, 248, 276, 281, 290, 291, 298, 299, 307], "ζ = 3/2": [77, 94, 116, 127, 130, 133, 137, 142, 156, 157, 164, 166, 193, 197, 199, 204, 216, 218, 225, 235, 238, 239, 240, 242, 258, 279, 284, 286, 289, 299]}, "(ζ, ζ, 0)": {"ζ = 0": [0, 0, 0, 92, 92, 128, 128, 139, 150, 150, 169, 181, 181, 185, 185, 207, 218, 223, 229, 229, 230, 230, 245, 276, 298, 301, 301, 306, 306, 316], "ζ = 1/3*": [94, 100, 109, 115, 121, 140, 147, 154, 159, 161, 162, 163, 174, 179, 205, 213, 215, 230, 230, 243, 246, 248, 248, 253, 255, 262, 271, 272, 290, 291], "ζ = 1/2": [77, 94, 116, 127, 130, 133, 137, 142, 156, 157, 164, 166, 193, 197, 199, 204, 216, 218, 225, 235, 238, 239, 240, 242, 258, 279, 284, 286, 289, 299]}, "(0, 0, ζ)": {"ζ = 0": [0, 0, 0, 92, 92, 128, 128, 139, 150, 150, 169, 181, 181, 185, 185, 207, 218, 223, 229, 229, 230, 230, 245, 276, 298, 301, 301, 306, 306, 316], "ζ = 3/4*": [33, 33, 69, 83, 83, 131, 131, 137, 148, 148, 168, 183, 183, 186, 186, 208, 209, 209, 218, 226, 227, 245, 245, 282, 300, 300, 301, 307, 307, 314], "ζ = 3/2": [58, 58, 66, 66, 119, 126, 133, 133, 145, 145, 162, 185, 185, 189, 189, 195, 195, 203, 218, 218, 228, 250, 250, 284, 300, 300, 305, 308, 308, 311]}}, "density_of_states": {"bin_width_cm-1": 20, "percent_of_modes": [0, 0, 1, 2, 4, 6, 11, 8, 9, 9, 9, 10, 9, 7, 11, 3]}, "mean_frequency_cm-1": 197, "mean_frequency_by_element_cm-1": {"Fe": 215, "Ge": 171}, "debye_temperature_of_the_mean_frequency_K": 378, "widest_gap_cm-1": 0, "zero_point_energy_meV_per_atom": 36.7, "vibrational_free_energy_meV_per_atom": {"50 K": 36, "100 K": 34, "200 K": 19, "298 K": -6, "600 K": -125, "1000 K": -342}, "vibrational_entropy_J_per_K_mol_atoms": {"50 K": 1.7, "100 K": 7.8, "200 K": 20.1, "298 K": 28.9, "600 K": 45.6, "1000 K": 58.1}, "isochoric_heat_capacity_J_per_K_mol_atoms": {"50 K": 4.6, "100 K": 13.5, "200 K": 20.9, "298 K": 23.0, "600 K": 24.4, "1000 K": 24.8}, "isochoric_specific_heat_at_298_K_J_per_g_K": 0.367, "mean_on_site_force_constant_N_per_m": {"Fe": 164, "Ge": 143}, "rms_displacement_along_one_axis_at_298_K_Å": {"Fe": 0.07, "Ge": 0.077}, "rms_displacement_along_one_axis_at_0_K_Å": {"Fe": 0.04, "Ge": 0.04}, "rms_displacement_by_axis_at_298_K_Å": {"Fe": {"c": 0.077, "perpendicular to c": 0.067}, "Ge": {"c": 0.076, "perpendicular to c": 0.077}}}, "ground_state": {"method": "r²SCAN", "program": "dft", "energy_above_hull_meV_per_atom": 24, "magnetic_order": "antiferromagnetic"}, "notes_on_the_results": {"notes": ["The zone's boundary is listed only where a wave doubles the cell. The softest mode there has 51% of its kinetic energy on Fe and 49% on Ge, and moves the atoms mostly perpendicular to c. Ge moves furthest.", "The spectrum has no gap wider than 6 cm⁻¹.", "The forces are those of its calculated antiferromagnetic order at 0 K."]}, "run_times": {"this_property": ["r²SCAN single point, 31 runs (spin-polarised): from 23 s (20 atoms, 400 k-points) to 4.5 min (40 atoms, 200 k-points) on 16 vCPUs, summing to 95 min.", "phonopy, phonon spectrum and thermal properties from given force constants (10 atoms): 3 s on 4 vCPUs (Intel Xeon).", "phonopy, phonon density of states from given force constants (10 atoms): 2 s on 4 vCPUs (Intel Xeon).", "phonopy, phonon dispersion from given force constants (10 atoms): 2 s on 4 vCPUs (Intel Xeon).", "Together these used 25 vCPU-hours."]}}